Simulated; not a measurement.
{"formula": "Bi7Ta3O18", "space_group": "C2/m", "property": "Bader charges", "method": {"name": "r²SCAN, with Bader's analysis of the density", "program": "our DFT code", "known_error": "In our tests on over 100 crystals, our DFT code's and VASP's mean charges of an element differed by 0.01 e in the median, and by about 0.3 e at most, in perchlorates, where our DFT code's match a calculation with all the electrons."}, "notes": ["Sites are numbered by element in the order of the structure's list, and are given only where an element's atoms differ by 0.05 e or more.", "A Bader charge is not an oxidation state: in a salt it's usually smaller, and in an alloy it also counts how the atoms share the space.", "Our own script averages the atoms' charges, and gives any maximum of the density on a bond between two like atoms of a non-metal or metalloid to those atoms.", "The values leave out spin–orbit coupling.", "The remaining notes are on the crystal's structure and ground state.", "With spin–orbit coupling a gap in r²SCAN is usually too narrow, so it needn't be nearer the real one than the gap without."], "caution": "The crystal's structure or ground state is in some doubt; see the notes after the results.", "values": {"mean_charges_e": {"Bi": 1.97, "Ta": 3.04, "O": -1.27}, "charges_of_unlike_sites_e": {"Bi1": 1.96, "Bi2": 1.98, "Bi3": 1.98, "Bi4": 2.03, "Bi5": 1.92, "Bi6": 1.98, "O1": -1.25, "O2": -1.3, "O3": -1.25, "O4": -1.26, "O5": -1.3, "O6": -1.28, "O7": -1.25, "O8": -1.28, "O9": -1.25, "O10": -1.29, "O11": -1.28, "O12": -1.29, "O13": -1.28}, "mean_basin_volumes_Å3": {"Bi": 18.7, "Ta": 9.1, "O": 13.9}}, "structure": {"cell": {"a": 32.291, "b": 7.612, "c": 6.66, "beta": 93.68}, "sites": [["Bi", "4i", 0.0514, 0, 0.1482], ["Bi", "4i", 0.1467, 0, 0.819], ["Bi", "4i", 0.2482, 0, 0.5235], ["Bi", "4i", 0.3387, 0, 0.1872], ["Bi", "4i", 0.4441, 0, 0.9039], ["Bi", "8j", 0.1454, 0.2477, 0.3386], ["Ta", "4e", 0.25, 0.25, 0], ["Ta", "8j", 0.0562, 0.2498, 0.6155], ["O", "4h", 0, 0.2228, 0.5], ["O", "4i", 0.0686, 0, 0.5549], ["O", "4i", 0.1159, 0, 0.164], ["O", "4i", 0.1689, 0, 0.5077], ["O", "4i", 0.2652, 0, 0.9595], ["O", "4i", 0.3169, 0, 0.5115], ["O", "4i", 0.3811, 0, 0.929], ["O", "4i", 0.4516, 0, 0.3316], ["O", "8j", 0.0515, 0.198, 0.8924], ["O", "8j", 0.0719, 0.2888, 0.3142], ["O", "8j", 0.1191, 0.2903, 0.642], ["O", "8j", 0.1902, 0.2038, 0.9209], ["O", "8j", 0.2396, 0.2011, 0.2851]], "relaxed_in": "r²SCAN", "starting_structure": "a calculated one from the Materials Project"}, "ground_state": {"method": "r²SCAN", "program": "our DFT code", "energy_above_hull_meV_per_atom": 4, "magnetic_order": "none"}, "notes_on_the_results": {"notes": ["The remaining notes are on the crystal's structure and ground state.", "The ground state's band edges weren't searched for again with spin–orbit coupling, so its gap with that may be too wide.", "Without spin–orbit coupling, a wide gap in r²SCAN of an oxide of Bi is typically within about 10% of the measured edge of absorption."]}, "run_times": {"this_property": ["Our DFT code, r²SCAN single point with Bader charges (56 atoms, 48 k-points): 39 s on 16 vCPUs (AMD EPYC)."]}}